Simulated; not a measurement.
{"formula": "Cu3NbS4", "space_group": "P-43m", "property": "point defect", "of": {"defect": "Nb vacancy"}, "method": {"name": "HSE06 supercell at one k-point, with the atoms held where r²SCAN left them after a search in PBEsol, and corrected for its size", "program": "VASP 6.6.1, with our DFT code for the band gap and the permittivities, and pydefect 0.10.1 for the correction", "known_error": "This sort of defect wasn't checked systematically, but donors' levels deeper than 0.1 eV were 0.3 eV from measured ones on average, and anion vacancies' 0.5 eV."}, "notes": ["At a charge of −3 or above, the vacancy's holes can bond the anions around it in many ways. So further starting structures brought those anions together, or moved one towards the empty site. The most promising new structures, if any, were also relaxed in r²SCAN, and count where it finds them clearly lower. A still lower one isn't ruled out.", "Each charge's spin was chosen at a k-point that splits degenerate levels, and in PBEsol unless another came close there, so a higher one may be the true one.", "The remaining notes are on the crystal's structure and ground state.", "r²SCAN puts Cu's and Ag's filled d levels too high, so such a compound's gap is typically 0.6 to 1.1 eV too narrow, and can close."], "caution": "Some of these results are doubtful; see the notes after them.", "values": {"host_band_gap_eV": 2.63, "stable_charges": [0, -1, -2], "further_charges_may_be_stable": true, "transition_levels": [{"charges": "0/-1", "above_valence_band_eV": 0.9, "below_conduction_band_eV": 1.73}, {"charges": "-1/-2", "above_valence_band_eV": 1.64, "below_conduction_band_eV": 0.99}]}, "structure": {"cell": {"a": 5.485}, "sites": [["Cu", "3c", 0, 0.5, 0.5], ["Nb", "1b", 0.5, 0.5, 0.5], ["S", "4e", 0.2568, 0.2568, 0.2568]], "relaxed_in": "r²SCAN", "starting_structure": "a measured one from the Crystallography Open Database"}, "ground_state": {"method": "r²SCAN", "program": "our DFT code", "energy_above_hull_meV_per_atom": 0, "magnetic_order": "none"}, "notes_on_the_results": {"notes": ["Charges from +1 to −5 were calculated, in a supercell of 48 atoms whose images lie 9.5 Å apart. There, at one mean-value k-point, away from Γ, VASP relaxed 38 defect structures with PBEsol, and then, with r²SCAN, the best at each charge that the defect held. A relaxation stops, often at its first step in the second functional, once it is predicted to gain under 4 meV more in the first or 8 meV in the second, and that gain is counted. One that runs out of steps may have up to 50 meV left. The size correction (after Kumagai and Oba) uses a static permittivity of 6.4.", "VASP then ran HSE06 on five of the defect's structures and on the perfect cell, with the atoms held. Those are the states that were stable in r²SCAN or might become so, and the hybrid hasn't tested any other charge. The valence-band top is the perfect cell's highest level, moved by r²SCAN's step from its k-point to the true top, and the gap of 2.6 eV is HSE06's by our DFT code.", "As the Fermi level rises through the gap, the defect's charge goes from 0 to −1, then −2. (0/−1) lies 0.90 eV above the valence-band top and 1.73 eV below the conduction-band bottom. (−1/−2) lies 1.64 eV above the valence-band top and 0.99 eV below the conduction-band bottom. No positive state was found to be stable in the gap (though the crossing (+1/0) lies only 0.21 eV inside the valence band).", "Counting from the valence-band top, the study from r²SCAN's energies, in the same gap, has (+1/0) at 0.52 eV; (0/−1) at 1.20 eV; (−1/−2) at 1.94 eV.", "At a charge of −2, with three unpaired electrons, its 4 nearest S (at first 2.31 Å away) move about 0.05 Å inwards, and its 6 nearest Cu (at first 2.74 Å away) move about 0.2 Å inwards. At a charge of −1, with two unpaired electrons and 74% of the atoms' spin on three S and three Cu, its 4 nearest S (at first 2.31 Å away) move about 0.1 Å inwards, and its 6 nearest Cu (at first 2.74 Å away) move about 0.2 Å inwards. At a charge of 0, with one unpaired electron and 64% of the atoms' spin on one S and three Cu, its 4 nearest S (at first 2.31 Å away) move about 0.15 Å inwards, and its 6 nearest Cu (at first 2.74 Å away) move about 0.2 Å inwards.", "The study in r²SCAN has these doubts, which the hybrid hasn't tested. With the Fermi level at the conduction-band bottom, Cu on Nb's site and a distant vacancy of Cu together cost 1.6 eV less, so there this vacancy may turn into such a pair.", "HSE06 often makes so wide a gap too narrow, by a few tenths of an eV or, in the widest, by over 2 eV, so levels may lie further from one edge or both than is given, and one just inside the true gap may be missed."]}, "run_times": {"this_property": ["Our DFT code, r²SCAN single point (8 atoms, 54 k-points): 7 s on 4 vCPUs (AMD EPYC).", "Our DFT code, HSE06 single point with band energies (8 atoms, 54 k-points, bands at 5 k-points): 41 s on 16 vCPUs (AMD EPYC).", "Our DFT code, r²SCAN single point with band energies (8 atoms, 108 k-points, bands at 4 k-points): 8 s on 4 vCPUs (AMD EPYC).", "Our DFT code, r²SCAN DFPT Γ-point phonons, permittivity and Born charges with their ground state (8 atoms, 5×5×5 k-mesh, further k-points of its own for the field's response): 19 s on 16 vCPUs (AMD EPYC).", "pydefect, finite-size charge corrections, 52 runs: 2 to 3 s each on 4 vCPUs, summing to 2.2 min.", "Its runs, timed or not, include those on the perfect crystal, and the semilocal search for the defect's structures."]}}